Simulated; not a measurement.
{"formula": "Y2H2IBr3", "space_group": "P3m1", "property": "spin–orbit splittings at the band edges", "method": {"name": "r²SCAN with spin–orbit coupling", "program": "dft", "known_error": "In our tests on 11 semiconductors with no atom heavier than tellurium, r²SCAN's split-off energies were typically 5% under the measured ones (in Carrier and Wei, arXiv:cond-mat/0403409), while its gaps are usually too narrow, and its spin splittings have had only one test against measurement (Sakano et al., arXiv:1205.3005)."}, "notes": ["The bands, and so the gap, were made self-consistent with spin–orbit coupling, with no atom moved.", "Coordinates of k are in the reciprocal axes of the conventional cell.", "The remaining notes are on the crystal's structure and ground state.", "The gap of a halide in r²SCAN+rVV10 is typically 25 to 35% too narrow, by our tests.", "With spin–orbit coupling a gap in r²SCAN+rVV10 is usually too narrow, so it needn't be nearer the real one than the gap without."], "values": {"r²SCAN_gap_without_the_coupling_eV": 3.55, "r²SCAN_gap_with_the_coupling_eV": 3.23, "valence_top_at": "Γ", "conduction_bottom_at": "near k = (0.18, 0, 0)", "valence_spin_splitting_meV": 0, "valence_spin_splitting_coefficient_α_eV_Å": "under 0.05", "conduction_spin_splitting_meV": 8}, "structure": {"cell": {"a": 3.862, "c": 14.352}, "sites": [["Y", "1a", 0, 0, 0], ["Y", "1a", 0, 0, 0.4835], ["H", "1b", "1/3", "2/3", 0.4837], ["H", "1c", "2/3", "1/3", 0.9975], ["I", "1b", "1/3", "2/3", 0.8497], ["Br", "1b", "1/3", "2/3", 0.1314], ["Br", "1c", "2/3", "1/3", 0.3516], ["Br", "1c", "2/3", "1/3", 0.6158]], "relaxed_in": "r²SCAN+rVV10", "starting_structure": "a calculated one from the Open Quantum Materials Database"}, "ground_state": {"method": "r²SCAN+rVV10", "program": "dft", "energy_above_hull_meV_per_atom": 6, "magnetic_order": "none"}, "notes_on_the_results": {"notes": ["Without the coupling, the valence edge at Γ has three levels within 214 meV. With it, the second pair of levels there lies 307 meV lower than the first, and the third 826 meV lower. The closest fit to one threefold level has a split-off energy of 651 meV. That doesn't count as a value, since the fit misses one of the levels by 92 meV.", "Without the coupling, the conduction edge isn't a threefold level that lies clear of the other bands, so it gets no split-off energy.", "Spins at the valence edge: the band's two branches lie within 1 meV of each other. Near Γ they have no splitting that is linear in k, or one with a coefficient under 0.05 eV Å.", "Spins at the conduction edge: the band's two branches lie 7.8 meV apart. The edge is a valley away from the k-points at which time reversal makes them meet, so it has no linear coefficient."]}, "run_times": {"this_property": ["r²SCAN single point, 2 runs (8 atoms): 6 s (72 k-points) and 8 s (225 k-points) on 4 vCPUs (Intel Xeon).", "r²SCAN single point with band energies, 2 runs (8 atoms, 72 k-points): 10 s (bands at 56 k-points) and 10 s (bands at 15 k-points) on 4 vCPUs (Intel Xeon).", "r²SCAN+SOC single point with band energies (8 atoms, 72 k-points, with a search for the band edges over many further k-points): 18 s on 16 vCPUs (Intel Xeon).", "Together these used 7.1 vCPU-minutes."]}}